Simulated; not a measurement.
{"formula": "Zr0.63Te0.37Se2", "space_group": "P-3m1", "property": "random alloy", "of": {"alloy": "Zr1-xTexSe2", "x": 0.37}, "method": {"name": "r²SCAN+rVV10 on a special quasirandom cell of 81 atoms, at 0 K and without the entropy of mixing; the gap is HSE06's without spin–orbit coupling, self-consistent on one k-point, plus what a dense mesh adds in the end members, and with degenerate band edges averaged", "program": "The DFT code, and icet 4.0 for the arrangement", "known_error": "In our tests on seven alloys with a gap and no moments, whose interaction parameters were between 0 and 0.25 eV, those lay 0.03 eV from measured or fitted values on average, usually above."}, "notes": ["The distances are means over each shared site's 6 nearest atoms.", "The formation energy is relative to ω-Zr (lower in r²SCAN+rVV10 than its usual form), trigonal Te and trigonal Se."], "structure": {"cell": {"a": 3.866, "c": 6.154}, "sites": [[{"Zr": 0.63, "Te": 0.37}, "1a", 0, 0, 0], ["Se", "2d", "1/3", "2/3", 0.2559]], "relaxed_in": "r²SCAN+rVV10", "starting_structure": "one between the relaxed ZrSe2 and TeSe2, both begun in the structure of ZrSe2, which is a calculated one from the Materials Project"}, "values": {"band_gap_eV": null, "end_members_gaps_in_this_structure_eV": {"ZrSe2": 0.96, "TeSe2": 0.33}, "mixing_energy_meV_per_atom": 12.4, "interaction_parameter_eV_per_shared_site": 0.159, "formation_energy_eV_per_atom": -0.977, "density_g_per_cm3": 5.48, "volume_Å3_per_atom": 26.55, "volume_above_vegards_law_percent": 1.0, "mean_nearest_neighbour_distances_Å": {"Zr–Se": 2.7, "Te–Se": 2.78}}, "ground_state": {"method": "r²SCAN+rVV10", "program": "dft", "energy_above_hull_meV_per_atom": 69}, "notes_on_the_results": {"notes": ["Its gap in HSE06 has no value. Taken as they stand, this cell's levels give 1.61 eV, but that is 0.9 eV above the line between the end members' gaps, and so small a cell probably lacks the clusters that would narrow it.", "Among measured and predicted phases the hull is of ZrSe3 (P2_1/m), Te2Se (C2) and Te, and lies 57 meV per atom below the end members in this structure, from which the mixing energy is taken.", "The structure is the supercell's average, in ZrSe2's symmetry, and the atoms lie up to 0.12 Å from its sites. A learned potential took the relaxation's first steps, and DFT finished it."]}, "run_times": {"this_property": ["r²SCAN+rVV10 single point, 2 runs (3 atoms): 4 s (144 k-points, spin-polarised) and 4 s (576 k-points) on 4 vCPUs (Intel Xeon).", "r²SCAN+rVV10 relaxation, 2 runs (3 atoms): 7 s (576 k-points, 2 steps) and 8 s (288 k-points, 7 steps) on 4 vCPUs (Intel Xeon).", "r²SCAN+rVV10 single point with band energies, 3 runs (3 atoms, 320 k-points): from 3 s (bands at 12 k-points) to 7 s (bands at 190 k-points) on 4 vCPUs (Intel Xeon), summing to 14 s.", "The learned potential PET-MAD, first guess at the structure, which DFT may not use (3 atoms): 13 s on 4 vCPUs (AMD EPYC).", "r²SCAN+rVV10 single point, 4 runs (3 atoms): from 9 s (196 k-points, spin-polarised) to 12 s (216 k-points) on 4 vCPUs (Intel Xeon), summing to 42 s.", "r²SCAN+rVV10 relaxation, 4 runs (3 atoms): from 5 s (144 k-points, 4 steps) to 18 s (243 k-points, 7 steps) on 4 vCPUs, summing to 47 s.", "r²SCAN+rVV10 relaxation (81 atoms, 2×2×2 k-mesh, 7 steps): 4.8 min on 16 vCPUs (Intel Xeon).", "r²SCAN+rVV10 single point with band energies, 5 runs (3 atoms): from 5 s (320 k-points, bands at 3 k-points) to 9 s (320 k-points, bands at 190 k-points) on 4 vCPUs, summing to 35 s.", "r²SCAN+rVV10 single point with band energies (81 atoms, 1 k-point, bands at 16 k-points): 2.8 min on 16 vCPUs (Intel Xeon).", "The learned potential PET-MAD, relaxations of the shaken end members, with the choice of their supercell (81 atoms): 71 s on 4 vCPUs (AMD EPYC).", "HSE06 single point with band energies, 4 runs (3 atoms, bands at 8 k-points): from 13 s (27 k-points) to 33 s (240 k-points) on 16 vCPUs (Intel Xeon), summing to 87 s.", "icet and the learned potential PET-MAD, search for a special quasirandom structure, and its relaxation to start DFT from (81 atoms): 40 s on 4 vCPUs (Intel Xeon).", "r²SCAN+rVV10+SOC single point with band energies, 2 runs (3 atoms, 27 k-points, bands at 8 k-points): 12 to 13 s each on 4 vCPUs (Intel Xeon).", "HSE06 single point with unfolded bands (81 atoms, 1 k-point, bands at 6 k-points): 97 min on 32 vCPUs (Intel Xeon).", "Together these used 54 vCPU-hours.", "Its runs, timed or not, include those on its pure end members."]}}